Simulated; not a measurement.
{"formula": "Ca2MgPtO6", "space_group": "C2/m", "property": "magnetic ground state among collinear orders", "method": {"name": "r²SCAN", "program": "dft", "known_error": "On oxides and halides that come out as metals without a U in our tests, it told rightly whether a magnet has a net moment or is an antiferromagnet in 25 of 44, and gave moments to 32 of 38 that have no magnetic order. Its competing phases and elements may have used any of our builds. Put on one zero, their energies agreed within 0.13 meV per atom in nine of ten, but about one magnetic run in fifty ended in another state."}, "notes": ["The moments are spins alone, and a site's is that within a sphere whose radius is about 0.4 of its atom's shortest bond.", "A label such as O1 counts that element's sites, in the structure's order.", "The values with spin–orbit coupling rest on a further run, with no atom moved and the spins started along c. All the others leave it out.", "Without a U, r²SCAN can turn an insulating oxide or halide with moments into a metal.", "The magnetic orders were compared without spin–orbit coupling, which is strong on Pt, and can change which is lowest.", "r²SCAN can give a metal moments that are too large, or that the real one lacks, and can choose the wrong order."], "caution": "Some of these results are doubtful; see the notes after them.", "structure": {"cell": {"a": 9.417, "b": 5.463, "c": 5.516, "beta": 125.28}, "sites": [["Ca", "4i", 0.2494, 0, 0.7326], ["Mg", "2a", 0, 0, 0], ["Pt", "2d", 0, 0.5, 0.5], ["O", "4i", 0.258, 0, 0.1605], ["O", "8j", 0.0541, 0.2531, 0.3113]], "relaxed_in": "r²SCAN", "starting_structure": "a calculated one from the Alexandria database"}, "values": {"magnetic_order": "ferromagnetic", "kind_of_order_is_decided_in_this_method": true, "net_moment_μB_per_formula_unit": 1.99, "magnetisation_T": 0.2, "site_moments_μB": {"Pt": 0.58, "O1": 0.21, "O2": 0.18}, "spin_polarisation_at_fermi_level_percent": -88, "with_spin_orbit": {"sizes_of_spin_moments_μB": {"Pt": 0.36, "O": 0.12}, "net_spin_moment_μB_per_formula_unit": 1.24}, "without_it_on_the_same_k_points": {"sizes_of_spin_moments_μB": {"Pt": 0.58, "O": 0.19}, "net_spin_moment_μB_per_formula_unit": 1.98}, "list_of_orders_from_another_structure_or_filling": [{"order": "parallel spins", "energy_meV_per_magnetic_atom": 0}, {"order": "spins opposed in half of the Pt–Pt pairs at 5.42 Å", "energy_meV_per_magnetic_atom": 9.7}, {"order": "spins opposed in 1/3 of the Pt–Pt pairs at 5.42 Å", "energy_meV_per_magnetic_atom": 22}, {"order": "spins opposed in all of the Pt–Pt pairs at 5.42 Å", "energy_meV_per_magnetic_atom": 26}]}, "ground_state": {"method": "r²SCAN", "program": "dft", "energy_above_hull_meV_per_atom": 73}, "notes_on_the_results": {"notes": ["By their coarse meshes of k-points, the list's energies can be several meV off.", "The runs in the list of orders had another structure, spin state or filling of the orbitals than the ground state, so their energies don't measure the coupling of its spins.", "The polarisation is averaged over about 0.1 eV, and is negative since it favours the minority spin.", "The crystal's relaxation began in space group R-3 with 10 atoms in the primitive cell, and didn't keep that symmetry.", "This is the lowest state found from eight collinear starts. The list's distances and energies, per Pt, are from rougher runs with fewer k-points, on the structure to which parallel spins first relaxed. With the two compared states relaxed and with the full k-points, the best other state (spins opposed in 1/3 of the pairs at 5.42 Å) lies 11.7 meV per Pt higher. The list leaves out further states, from +50 up.", "Parallel spins gain 29 meV per Pt on leaving the crystal's symmetry, under which the electrons share a degenerate level's orbitals equally. That comes from filling some of those orbitals rather than others, together with the distortion, and mostly from the filling if the atoms hardly move.", "The majority spin has a gap of 3.03 eV, with the Fermi level within 0.05 eV of its lower edge.", "By the formula's charges, its Pt has four 5d electrons, and in an octahedron spin–orbit coupling usually leaves such an ion with no moment (J = 0). So the real crystal may well have no moments on Pt, and no order of them. In our tests K₂OsBr₆ and Ba₂YIrO₆ kept their moments even with the coupling, though both are really non-magnetic (Warzanowski et al., doi:10.1103/PhysRevB.108.125120, 2023; and Hammerath et al., arXiv:1707.06027, 2017)."]}}